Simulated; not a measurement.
{"formula": "La2CuSnO6", "space_group": "P2_1/m", "property": "phonon spectrum", "method": {"name": "harmonic phonons by finite displacements in r²SCAN", "program": "The DFT code for the forces and phonopy 4.13 for the interpolation, with our own scripts for the force constants and sums", "known_error": "In our tests of r²SCAN on magnetic insulators, mostly with a U, the highest optical frequency at Γ, without any longitudinal shift, was typically 1% from the measured one and at worst 35% (17 crystals), and the entropy, which lacks the spins' part, up to 22% too low (4)."}, "notes": ["The force constants are from frozen waves at 8 distinct wavevectors, on a superlattice that is at least 15 Å across.", "The LO–TO splitting is from Born charges and ε∞ found by perturbation theory with PBEsol+U, on the crystal as relaxed in PBEsol+U, with a U of 7 eV on Cu, so the longitudinal modes and the highest frequency are less sure than the rest.", "The sums over the modes are given whether or not the crystal survives to each temperature, and leave out anharmonicity, thermal expansion and the spins' part.", "An instability between the calculated wavevectors could be missed, as could a weak one to a uniform strain.", "The Debye temperature is that of a Debye spectrum with the same mean frequency, and can lie far from the usual one, which rests on the sound waves.", "The dispersion's lines are in the reciprocal axes of the conventional cell, and run from Γ up to the wave that doubles the primitive cell. A point with * is interpolated, which is least sure for the lowest branches, and can make a real mode imaginary. At ζ = 0 the longitudinal modes have their shift for that direction. Only the lowest and the highest modes are listed, and … stands for the rest.", "Wavevectors q are in the reciprocal axes of the conventional cell.", "The values leave out spin–orbit coupling.", "The remaining notes are on the crystal's structure and ground state.", "r²SCAN can choose the wrong magnetic order, or give one to a crystal that really has none."], "caution": "The crystal's structure or ground state is in some doubt; see the notes after the results.", "structure": {"cell": {"a": 7.792, "b": 7.794, "c": 8.599, "beta": 91.35}, "sites": [["La", "2e", 0.21, 0.25, 0.2434], ["La", "2e", 0.229, 0.25, 0.8041], ["La", "2e", 0.7184, 0.25, 0.7885], ["La", "2e", 0.7205, 0.25, 0.2268], ["Cu", "2a", 0, 0, 0], ["Cu", "2b", 0.5, 0, 0], ["Sn", "2c", 0, 0, 0.5], ["Sn", "2d", 0.5, 0, 0.5], ["O", "2e", 0.0753, 0.25, 0.5423], ["O", "2e", 0.4766, 0.25, 0.4164], ["O", "2e", 0.5288, 0.25, 0.0101], ["O", "2e", 0.9663, 0.25, 0.9731], ["O", "4f", 0.0509, 0.5524, 0.7285], ["O", "4f", 0.2485, 0.543, 0.4255], ["O", "4f", 0.2503, 0.0329, 0.0377], ["O", "4f", 0.4415, 0.0517, 0.725]], "relaxed_in": "r²SCAN", "starting_structure": "a calculated one from the Materials Project"}, "values": {"has_imaginary_modes": false, "highest_frequency_cm-1": 700, "optical_frequencies_at_gamma_cm-1": [56, 63, 70, 77, 83, 84, 91, 92, 96, 98, 101, 104, 110, 115, 116, 119, 124, 127, 128, 128, 135, 139, 140, 142, 145, 148, 152, 155, 157, 157, 162, 163, 168, 174, 179, 182, 185, 185, 193, 201, 206, 215, 216, 217, 225, 229, 230, 236, 240, 243, 246, 254, 257, 257, 260, 262, 272, 273, 280, 284, 286, 286, 288, 293, 299, 306, 307, 307, 311, 317, 319, 320, 325, 332, 333, 341, 347, 350, 352, 360, 362, 376, 380, 396, 401, 406, 407, 408, 421, 446, 456, 457, 459, 468, 480, 489, 490, 501, 509, 515, 519, 526, 526, 526, 543, 545, 546, 562, 590, 601, 606, 622, 628, 630, 675, 679, 700], "frequencies_at_zone_boundary_cm-1": {"q = (0, 0, 1/2)": [36, 47, 50, 64, 69, 70, 75, 80, 81, 83, 87, 100, 100, 106, 110, 111, 113, 118, 122, 123, 125, 126, 127, 129, 133, 133, 140, 144, 148, 148, 155, 156, 167, 168, 174, 177, 180, 180, 183, 188, 188, 189, 201, 203, 211, 214, 222, 222, 224, 234, 236, 239, 241, 245, 246, 248, 257, 261, 264, 274, 275, 277, 285, 289, 290, 293, 295, 300, 308, 308, 311, 311, 311, 318, 328, 332, 335, 342, 345, 350, 354, 357, 366, 368, 377, 380, 393, 406, 411, 434, 436, 438, 461, 462, 466, 478, 480, 480, 480, 489, 491, 497, 509, 511, 517, 518, 526, 543, 555, 560, 568, 601, 605, 622, 628, 631, 642, 675, 679, 700], "q = (1/2, 0, 0)": [44, 55, 60, 62, 79, 82, 82, 83, 85, 94, 95, 98, 104, 106, 106, 113, 116, 119, 119, 121, 123, 123, 128, 129, 135, 141, 145, 148, 148, 153, 156, 159, 159, 163, 168, 176, 180, 181, 183, 184, 189, 193, 199, 201, 204, 205, 217, 220, 222, 228, 231, 231, 246, 246, 248, 251, 259, 265, 265, 266, 271, 273, 275, 287, 287, 291, 294, 298, 299, 305, 311, 319, 322, 323, 329, 335, 336, 343, 346, 351, 355, 363, 373, 379, 393, 394, 395, 400, 400, 406, 431, 432, 449, 452, 459, 459, 463, 466, 488, 491, 501, 505, 517, 528, 534, 539, 546, 549, 550, 560, 560, 570, 581, 594, 624, 629, 669, 670, 692, 698], "q = (1/2, 1/2, 1/2)": [58, 58, 77, 77, 79, 79, 83, 83, 85, 85, 97, 97, 102, 102, 103, 103, 110, 110, 119, 119, 125, 125, 127, 127, 149, 149, 151, 151, 158, 158, 166, 166, 171, 171, 175, 175, 180, 180, 186, 186, 197, 197, 198, 198, 207, 207, 215, 215, 216, 216, 228, 228, 230, 230, 239, 239, 249, 249, 260, 260, 272, 272, 282, 282, 296, 296, 299, 299, 303, 303, 319, 319, 322, 322, 332, 332, 338, 338, 345, 345, 372, 372, 377, 377, 384, 384, 389, 389, 430, 430, 444, 444, 452, 452, 454, 454, 457, 457, 475, 475, 505, 505, 515, 515, 529, 529, 539, 539, 565, 565, 577, 577, 585, 585, 602, 602, 688, 688, 695, 695], "q = (0, 1/2, 0)": [58, 58, 62, 62, 71, 71, 75, 75, 85, 85, 100, 100, 107, 107, 110, 110, 112, 112, 121, 121, 125, 125, 131, 131, 135, 135, 148, 148, 154, 154, 158, 158, 159, 159, 164, 164, 182, 182, 190, 190, 198, 198, 205, 205, 212, 212, 213, 213, 223, 223, 228, 228, 243, 243, 254, 254, 259, 259, 270, 270, 270, 270, 282, 282, 286, 286, 296, 296, 310, 310, 314, 314, 323, 323, 326, 326, 340, 340, 346, 346, 360, 360, 374, 374, 394, 394, 397, 397, 402, 402, 438, 438, 445, 445, 453, 453, 474, 474, 497, 497, 500, 500, 510, 510, 544, 544, 551, 551, 559, 559, 565, 565, 579, 579, 618, 618, 676, 676, 696, 696], "q = (0, 1/2, 1/2)": [59, 59, 62, 62, 73, 73, 77, 77, 82, 82, 94, 94, 104, 104, 110, 110, 116, 116, 124, 124, 129, 129, 133, 133, 138, 138, 146, 146, 154, 154, 158, 158, 167, 167, 171, 171, 172, 172, 186, 186, 193, 193, 200, 200, 214, 214, 217, 217, 222, 222, 227, 227, 239, 239, 243, 243, 260, 260, 267, 267, 272, 272, 285, 285, 286, 286, 297, 297, 298, 298, 320, 320, 322, 322, 326, 326, 339, 339, 354, 354, 358, 358, 374, 374, 386, 386, 399, 399, 408, 408, 445, 445, 449, 449, 456, 456, 471, 471, 499, 499, 504, 504, 513, 513, 524, 524, 533, 533, 564, 564, 570, 570, 591, 591, 618, 618, 675, 675, 696, 696], "q = (1/2, 0, 1/2)": [60, 63, 66, 66, 72, 75, 80, 80, 83, 84, 95, 97, 105, 108, 114, 115, 115, 118, 122, 124, 124, 125, 128, 131, 134, 140, 149, 151, 154, 154, 158, 159, 161, 166, 167, 170, 175, 182, 182, 187, 193, 194, 195, 201, 202, 207, 217, 220, 222, 226, 235, 237, 237, 246, 247, 248, 251, 254, 262, 262, 264, 265, 281, 282, 286, 293, 293, 297, 304, 308, 312, 321, 324, 324, 329, 332, 339, 340, 342, 356, 359, 366, 371, 371, 390, 391, 397, 400, 401, 407, 436, 440, 450, 452, 470, 470, 471, 476, 487, 489, 500, 502, 502, 507, 520, 542, 543, 552, 553, 556, 565, 574, 588, 599, 624, 629, 668, 669, 692, 698], "q = (1/2, 1/2, 0)": [64, 64, 72, 72, 82, 82, 84, 84, 85, 85, 89, 89, 100, 100, 109, 109, 116, 116, 119, 119, 128, 128, 132, 132, 146, 146, 148, 148, 157, 157, 161, 161, 169, 169, 175, 175, 180, 180, 185, 185, 191, 191, 196, 196, 206, 206, 213, 213, 217, 217, 226, 226, 234, 234, 245, 245, 264, 264, 269, 269, 276, 276, 284, 284, 290, 290, 297, 297, 307, 307, 308, 308, 317, 317, 336, 336, 339, 339, 352, 352, 360, 360, 375, 375, 383, 383, 397, 397, 430, 430, 442, 442, 449, 449, 450, 450, 460, 460, 476, 476, 496, 496, 508, 508, 550, 550, 555, 555, 564, 564, 569, 569, 580, 580, 598, 598, 689, 689, 696, 696]}, "dispersion_cm-1": {"(ζ, 0, 0)": {"ζ = 0": [0, 0, 0, 56, 64, 69, 77, 83, 84, 91, 92, 96, 99, 101, 104, 110, 115, "…", 630, 639, 675, 679, 700], "ζ = 1/4*": [26, 34, 61, 63, 71, 74, 77, 80, 85, 89, 91, 98, 99, 99, 105, 112, "…", 629, 655, 675, 686, 699], "ζ = 1/2": [44, 55, 60, 62, 79, 82, 82, 83, 85, 94, 95, 99, 104, 106, 106, 113, "…", 629, 669, 670, 692, 698]}, "(0, ζ, 0)": {"ζ = 0": [0, 0, 0, 56, 63, 70, 77, 83, 84, 91, 92, 96, 98, 101, 104, 112, 115, "…", 630, 652, 675, 679, 700], "ζ = 1/4*": [32, 34, 61, 63, 66, 72, 74, 81, 84, 87, 92, 95, 95, 102, 107, "…", 620, 663, 679, 685, 699], "ζ = 1/2": [58, 58, 62, 62, 71, 71, 75, 75, 85, 85, 100, 100, 107, 107, 110, 110, 112, 112, 121, 121, 125, 125, 131, 131, 135, 135, 148, 148, 154, 154, "…", 565, 565, 579, 579, 618, 618, 676, 676, 696, 696]}, "(0, 0, ζ)": {"ζ = 0": [0, 0, 0, 57, 64, 69, 77, 83, 84, 91, 92, 96, 98, 101, 108, 110, 115, "…", 630, 635, 675, 679, 700], "ζ = 1/4*": [23, 29, 50, 54, 69, 72, 74, 78, 79, 88, 88, 94, 97, 103, 112, "…", 631, 639, 675, 679, 700], "ζ = 1/2": [36, 47, 50, 64, 69, 70, 75, 80, 81, 83, 87, 100, 100, 106, 110, "…", 631, 642, 675, 679, 700]}}, "density_of_states": {"bin_width_cm-1": 40, "percent_of_modes": [0, 6, 10, 11, 9, 8, 9, 8, 7, 5, 3, 6, 4, 5, 4, 2, 1, 2]}, "mean_frequency_cm-1": 298, "mean_frequency_by_element_cm-1": {"La": 129, "Cu": 205, "Sn": 217, "O": 383}, "debye_temperature_of_the_mean_frequency_K": 571, "widest_gap_cm-1": 0, "zero_point_energy_meV_per_atom": 55.4, "vibrational_free_energy_meV_per_atom": {"50 K": 55, "100 K": 53, "200 K": 42, "298 K": 22, "600 K": -77, "1000 K": -265}, "vibrational_entropy_J_per_K_mol_atoms": {"50 K": 1.7, "100 K": 6.2, "200 K": 15.5, "298 K": 23.1, "600 K": 38.7, "1000 K": 51.0}, "isochoric_heat_capacity_J_per_K_mol_atoms": {"50 K": 3.8, "100 K": 9.7, "200 K": 17.1, "298 K": 20.5, "600 K": 23.6, "1000 K": 24.5}, "isochoric_specific_heat_at_298_K_J_per_g_K": 0.369, "mean_on_site_force_constant_N_per_m": {"La": 175, "Cu": 191, "Sn": 430, "O": 160}, "rms_displacement_along_one_axis_at_298_K_Å": {"La": 0.076, "Cu": 0.074, "Sn": 0.058, "O": 0.087}, "rms_displacement_along_one_axis_at_0_K_Å": {"La": 0.034, "Cu": 0.04, "Sn": 0.03, "O": 0.059}, "rms_displacement_by_axis_at_298_K_Å": {"La": {"a": 0.074, "b": 0.074, "c": 0.08}, "Cu": {"a": 0.066, "b": 0.062, "c": 0.09}, "Sn": {"a": 0.059, "b": 0.057, "c": 0.06}, "O": {"a": 0.085, "b": 0.086, "c": 0.092}}}, "ground_state": {"method": "r²SCAN", "program": "dft", "energy_above_hull_meV_per_atom": 19, "magnetic_order": "antiferromagnetic"}, "notes_on_the_results": {"notes": ["The optical frequencies at Γ are without the shift of the longitudinal modes, which takes none above the highest.", "The zone's boundary is listed only where a wave doubles the cell. The softest mode there has 59% of its kinetic energy on La, 28% on Sn and 14% on O, and moves the atoms mostly along a. La moves furthest.", "The spectrum has no gap wider than 6 cm⁻¹.", "The forces are those of its calculated antiferromagnetic order at 0 K.", "The remaining notes are on the crystal's structure and ground state.", "Without a U, the gap in r²SCAN of a compound with moments on an open d shell can be several times too narrow."]}, "run_times": {"this_property": ["r²SCAN single point, 303 runs (spin-polarised): from 1.7 min (40 atoms, 128 k-points) to 13 min (80 atoms, 64 k-points) on 16 vCPUs, summing to 26 h.", "PBEsol+U single point, 3 runs (40 atoms, spin-polarised): from 19 s (3×3×3 k-mesh) to 89 s (90 k-points) on 16 vCPUs (AMD EPYC), summing to 2.2 min.", "PBEsol+U search for the lowest filling of the orbitals (40 atoms, 6 k-points, spin-polarised, light settings): 39 s on 4 vCPUs (AMD EPYC).", "PBEsol+U relaxation (40 atoms, 3×3×3 k-mesh, spin-polarised, 6 steps): 31 s on 16 vCPUs (AMD EPYC).", "PBEsol+U single point with band energies, 2 runs (40 atoms, 90 k-points, spin-polarised): 59 s (bands at 42 k-points) and 1.7 min (bands at 108 k-points) on 16 vCPUs (AMD EPYC).", "PBEsol+U DFPT permittivity and Born charges with their ground state (40 atoms, 36 k-points, further k-points of its own for the field's response, spin-polarised): 3.5 min on 16 vCPUs (AMD EPYC).", "phonopy, phonon spectrum and thermal properties from given force constants (40 atoms): 12 s on 4 vCPUs (AMD EPYC).", "phonopy, phonon density of states from given force constants (40 atoms): 4 s on 4 vCPUs (AMD EPYC).", "phonopy, phonon dispersion from given force constants (40 atoms): 2 s on 4 vCPUs (AMD EPYC).", "Together these used 411 vCPU-hours."]}}